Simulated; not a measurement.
{"formula": "CrPt6Ga", "space_group": "P4/mmm", "property": "relaxed structure and formation energy", "method": {"name": "r²SCAN", "program": "our DFT code", "known_error": "On magnetic metals in our tests, it missed measured formation enthalpies by 0.08 eV per atom and volumes by 2% on average. Its competing phases and elements may have used any of our builds. Put on one zero, their energies agreed within 0.13 meV per atom in nine of ten, but about one magnetic run in fifty ended in another state."}, "notes": ["A learned potential took the relaxation's first steps, and DFT finished it. No distortion of lower symmetry was looked for, except any that an order of spins or orbitals brings, so the crystal may be unstable against one.", "The values with spin–orbit coupling rest on a further run, with no atom moved and the spins started along c. All the others leave it out. In our tests on six compounds, our DFT code and VASP differed by 0.01 eV per atom on average in the coupling's effect on the formation energy.", "The hull is built from a list of measured and predicted phases of these elements, in the same method. Most of those were relaxed by a learned potential and then loosely by DFT, which in a few left the potential's cell as it was.", "In our tests the cohesive energies of 22 transition metals missed by 0.4 eV per atom on average, and a compound carries its elements' errors in proportion.", "The states at the Fermi level are averaged over about 0.1 eV.", "A label such as Pt1 counts that element's sites, in the structure's order.", "The formation energy is relative to antiferromagnetic bcc Cr, fcc Pt and α-Ga.", "Our list of phases has no other structure of this formula, so none was compared.", "r²SCAN puts the magnetic metals Cr, Fe and Co too low in energy beside many of their compounds, so one that has been made can seem unstable, most of all where that element is among its competing phases. In our tests, the formation energies of CoSb, Co₂P, Zr₂Co, HfCo₂, FeGe, FeSi and Cr₃Si lay about 0.1 to 0.2 eV per atom above measured ones, but those of Pt's alloys with Cr or Fe (CrPt₃, FePt, FePt₃ and Fe₃Pt) lay about as far below.", "r²SCAN can give a metal moments that are too large, or that the real one lacks, and can choose the wrong order."], "values": {"formation_energy_eV_per_atom": -0.387, "energy_above_hull_meV_per_atom": 20, "cohesive_energy_eV_per_atom": 5.44, "band_gap_eV": 0.0, "states_at_fermi_level_per_eV_per_atom": 1.16, "unenhanced_sommerfeld_coefficient_mJ_per_K2_per_mol_of_atoms": 2.74, "density_g_per_cm3": 18.02, "volume_Å3_per_atom": 14.88, "magnetic_order": "ferromagnetic", "kind_of_order_is_decided_in_this_method": true, "net_moment_μB_per_formula_unit": 3.02, "formation_energy_with_spin_orbit_eV_per_atom": -0.366, "band_gap_with_spin_orbit_eV": 0.0, "states_at_fermi_level_with_spin_orbit_per_eV_per_atom": 1.1, "dimensions_of_bonding": 3, "is_polar": false, "nearest_neighbours_Å": {"Cr–Pt": 2.76, "Pt–Ga": 2.76, "Pt–Pt": 2.76}, "neighbours": {"Cr": "12 Pt at 2.76 Å [cuboctahedron]", "Pt1": "8 Pt at 2.76 Å and 4 Cr at 2.76 Å [cuboctahedron]", "Pt2": "8 Pt at 2.76 Å and 4 Ga at 2.76 Å [cuboctahedron]", "Pt3": "2 Cr at 2.76 Å, 8 Pt at 2.76 Å and 2 Ga at 2.76 Å [cuboctahedron]", "Ga": "12 Pt at 2.76 Å [cuboctahedron]"}, "shortest_distances_of_other_pairs_Å": {"Cr–Ga": 3.9, "Cr–Cr": 3.91, "Ga–Ga": 3.91}, "lowest_mixture_of_other_formulas": [{"formula": "Pt3Ga", "space_group": "P4/mbm", "share_of_atoms": 0.5, "formation_energy_eV_per_atom": -0.48, "structure_is_from": "the Materials Project"}, {"formula": "CrPt3", "space_group": "Pm-3m", "share_of_atoms": 0.5, "formation_energy_eV_per_atom": -0.334, "structure_is_from": "the Materials Project"}], "energy_above_that_mixture_meV_per_atom": 20}, "structure": {"cell": {"a": 3.909, "c": 7.792}, "sites": [["Cr", "1a", 0, 0, 0], ["Pt", "1c", 0.5, 0.5, 0], ["Pt", "1d", 0.5, 0.5, 0.5], ["Pt", "4i", 0, 0.5, 0.2492], ["Ga", "1b", 0, 0, 0.5]], "relaxed_in": "r²SCAN", "before_relaxation": {"source": "a calculated one from the Alexandria database", "space_group": "P4/mmm", "cell": {"a": 3.927, "c": 7.877}, "sites": [["Cr", "1a", 0, 0, 0], ["Pt", "1c", 0.5, 0.5, 0], ["Pt", "1d", 0.5, 0.5, 0.5], ["Pt", "4i", 0, 0.5, 0.2463], ["Ga", "1b", 0, 0, 0.5]]}}, "run_times": {"relaxation_and_ground_state": ["The learned potential PET-OMat, first guess at the structure, which DFT may not use (8 atoms): 10 s on 4 vCPUs (AMD EPYC).", "Our DFT code, r²SCAN single point, 10 runs (spin-polarised): from 8 s (8 atoms, 64 k-points) to 37 s (8 atoms, 784 k-points) on 4 vCPUs (AMD EPYC), summing to 4.2 min.", "Our DFT code, r²SCAN single point, 5 runs (spin-polarised): from 18 s (16 atoms, 250 k-points, light settings) to 53 s (32 atoms, 196 k-points) on 16 vCPUs (AMD EPYC), summing to 2.4 min.", "Our DFT code, r²SCAN relaxation, 5 runs (spin-polarised): from 13 s (8 atoms, 300 k-points, 5 steps) to 84 s (32 atoms, 196 k-points, 4 steps) on 16 vCPUs (AMD EPYC), summing to 2.5 min.", "Our DFT code, r²SCAN single point with band energies (8 atoms, 784 k-points, bands at 186 k-points, spin-polarised): 13 s on 16 vCPUs (AMD EPYC).", "Our DFT code, r²SCAN single point with density of states (8 atoms, 144 k-points, 1,152-point k-mesh for the density of states, spin-polarised): 29 s on 4 vCPUs (AMD EPYC).", "Our DFT code, r²SCAN+SOC single point with density of states (8 atoms, 144 k-points, 1,152-point k-mesh for the density of states): 29 s on 16 vCPUs (AMD EPYC).", "Together these used 1.8 vCPU-hours."]}}